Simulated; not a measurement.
{"formula": "YCu9Si2", "space_group": "I4_1/amd", "property": "plasma frequency and Fermi velocity", "method": {"name": "r²SCAN", "program": "The DFT code and BoltzTraP2 26.3.1", "known_error": "In our tests on 28 metals, its plasma frequencies missed the measured ones by 13% in the median and were mostly too high, most of all in the magnets Fe and FeSn, at 1.7 and 2.6 times the measured."}, "notes": ["BoltzTraP2 interpolated the bands from 1188 irreducible k-points. The sums over the Fermi surface are at 300 K, without spin–orbit coupling. The plasma frequency is Drude's, unscreened. All electrons are taken to have one mean free path λ, which isn't calculated. Correlations that make electrons heavier are left out."], "structure": {"origin_choice": 2, "cell": {"a": 9.92, "c": 6.385}, "sites": [["Y", "4a", 0, 0.75, 0.125], ["Cu", "4b", 0, 0.25, 0.375], ["Cu", "32i", 0.1226, 0.0445, 0.1861], ["Si", "8d", 0, 0, 0.5]], "relaxed_in": "r²SCAN", "starting_structure": "a calculated one from the Alexandria database"}, "values": {"plasma_frequency_eV": 3.89, "rms_fermi_velocity_1e5_m_per_s": 3.73, "resistivity_times_mean_free_path_1e-16_ohm_m2": 13.7, "lowest_plasma_frequency_eV": 3.8, "highest_plasma_frequency_eV": 3.93, "resistivity_times_mean_free_path_along_best_axis_1e-16_ohm_m2": 13.7, "resistivity_times_mean_free_path_along_worst_axis_1e-16_ohm_m2": 13.8}, "ground_state": {"method": "r²SCAN", "program": "dft", "energy_above_hull_meV_per_atom": 41, "magnetic_order": "none"}, "notes_on_the_results": {"notes": ["The plasma frequency is 3.93 eV in the ab plane and 3.80 along c, with a root mean square of 3.89. On their own k-mesh, these sums have 0.54 states per eV and atom at the Fermi level.", "The resistivity times λ is 13.7 × 10⁻¹⁶ Ω m² in the ab plane and 13.8 along c, with a harmonic mean of 13.7."]}, "run_times": {"this_property": ["r²SCAN single point with band energies, 12 runs (24 atoms, 160 k-points): from 21 s (bands at 36 k-points) to 2.0 min (bands at 320 k-points) on 16 vCPUs (Intel Xeon), summing to 15 min.", "BoltzTraP2, band interpolation and Boltzmann transport, 5 runs (24 atoms, 10 bands): from 4 s (84 irreducible k-points) to 16 s (1,188 irreducible k-points) on 4 vCPUs (AMD EPYC), summing to 40 s.", "Together these used 4.1 vCPU-hours."]}}